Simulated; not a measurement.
{"formula": "CaCu4ZnGa2", "space_group": "R-3m", "property": "relaxed structure and formation energy", "method": {"name": "r²SCAN", "program": "dft", "known_error": "On alloys and other crystals with few anions or none in our tests, it missed measured formation enthalpies by 0.05 eV per atom and volumes by 1.5% on average. Its competing phases and elements may have used any of our builds. Put on one zero, their energies agreed within 0.13 meV per atom in nine of ten, but about one magnetic run in fifty ended in another state."}, "notes": ["A learned potential took the relaxation's first steps, and DFT finished it. No distortion of lower symmetry was looked for, except any that an order of spins or orbitals brings, so the crystal may be unstable against one.", "The hull is built from a list of measured and predicted phases of these elements, in the same method. Most of those were relaxed by a learned potential and then loosely by DFT, which in a few left the potential's cell as it was.", "In our tests the cohesive energies of 22 transition metals missed by 0.4 eV per atom on average, and a compound carries its elements' errors in proportion.", "The states at the Fermi level are averaged over about 0.1 eV.", "A label such as Cu1 counts that element's sites, in the structure's order.", "The formation energy is relative to fcc Ca, fcc Cu, hcp Zn and α-Ga.", "Our list of phases has no other structure of this formula, so none was compared."], "structure": {"cell": {"a": 4.121, "c": 25.699}, "sites": [["Ca", "3a", 0, 0, 0], ["Cu", "6c", 0, 0, 0.1335], ["Cu", "6c", 0, 0, 0.4084], ["Zn", "3b", 0, 0, 0.5], ["Ga", "6c", 0, 0, 0.2429]], "relaxed_in": "r²SCAN", "before_relaxation": {"source": "a calculated one from the Alexandria database", "space_group": "R-3m", "cell": {"a": 4.19, "c": 25.628}, "sites": [["Ca", "3a", 0, 0, 0], ["Cu", "6c", 0, 0, 0.1312], ["Cu", "6c", 0, 0, 0.4065], ["Zn", "3b", 0, 0, 0.5], ["Ga", "6c", 0, 0, 0.2441]]}}, "values": {"formation_energy_eV_per_atom": -0.151, "energy_above_hull_meV_per_atom": 112, "cohesive_energy_eV_per_atom": 3.25, "band_gap_eV": 0.0, "states_at_fermi_level_per_eV_per_atom": 0.35, "unenhanced_sommerfeld_coefficient_mJ_per_K2_per_mol_of_atoms": 0.83, "density_g_per_cm3": 6.58, "volume_Å3_per_atom": 15.75, "magnetic_order": "none", "dimensions_of_bonding": 3, "is_polar": false, "nearest_neighbours_Å": {"Cu–Zn": 2.35, "Cu–Ga": 2.41, "Ca–Cu": 3.06}, "neighbours": {"Ca": "8 Cu (6 at 3.06 and 2 at 3.43 Å) and 6 Ga at 3.33 Å", "Cu1": "3 Zn at 2.53 Å, 4 Ga (3 at 2.62 and 1 at 2.81 Å), 6 Cu (3 at 2.81 and 3 at 2.93 Å) and 1 Ca at 3.43 Å", "Cu2": "1 Zn at 2.35 Å, 3 Ga at 2.41 Å, 3 Cu at 2.81 Å and 3 Ca at 3.06 Å", "Zn": "8 Cu (2 at 2.35 and 6 at 2.53 Å) [cube]", "Ga": "7 Cu (3 at 2.41, 3 at 2.62 and 1 at 2.81 Å), 3 Zn at 3.08 Å and 3 Ca at 3.33 Å"}, "lowest_mixture_of_other_formulas": [{"formula": "Cu3Zn", "space_group": "Pm-3m", "share_of_atoms": 0.5, "formation_energy_eV_per_atom": -0.076, "structure_is_by_analogy": true}, {"formula": "CaGa2", "space_group": "P6_3/mmc", "share_of_atoms": 0.375, "formation_energy_eV_per_atom": -0.601, "structure_is_from": "the Materials Project"}, {"formula": "Cu", "share_of_atoms": 0.125}], "energy_above_that_mixture_meV_per_atom": 112}, "notes_on_the_results": {"notes": ["No lower state came from starting with parallel spins."]}, "run_times": {"relaxation_and_ground_state": ["The learned potential PET-MAD, first guess at the structure, which DFT may not use (8 atoms): 14 s on 4 vCPUs (AMD EPYC).", "r²SCAN single point, 5 runs (8 atoms): from 5 s (100 k-points, spin-polarised) to 9 s (722 k-points) on 4 vCPUs (AMD EPYC), summing to 34 s.", "r²SCAN relaxation, 2 runs (8 atoms): 8 s (392 k-points, 6 steps) and 10 s (722 k-points, 5 steps) on 16 vCPUs (Intel Xeon).", "r²SCAN single point with band energies (8 atoms, 432 k-points, bands at 208 k-points): 11 s on 16 vCPUs (Intel Xeon).", "Together these used 11 vCPU-minutes."]}}